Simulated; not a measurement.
{"formula": "CaMg2Ag", "space_group": "P4/nmm", "property": "optical response and colour of a metal", "method": {"name": "r²SCAN", "program": "dft", "known_error": "In our tests on 21 metals, its reflectance near 633 nm missed the measured one by 4 percentage points in the median, but by 19 to 28 in copper, TiN and AuAl₂, and in an earlier test by 38 in VN."}, "notes": ["The spectrum is that of independent particles, without local fields or spin–orbit coupling. The free electrons' damping isn't calculated, but taken as 0.1 eV. The transitions between bands are smeared by 0.1 eV, and their lifetimes, which would smooth peaks and dips, are left out.", "A reflectance is a flat surface's at normal incidence, and the colour is that of its mirror reflection in daylight. They and ε are means over polarisations. The film is free-standing and has that mean ε, and the sunlight is AM1.5G. The sphere is far smaller than the wavelength, and a value for a range is a mean over photon energy.", "r²SCAN puts the filled d bands of Ag too high, so any transitions from them begin too low, in a true metal by some tenths of an eV.", "The lowest plasmon is taken as the first energy at which ε₁ rises through zero with an ε₂ under 2, or under 5 if that zero is sharp. The strongest peak of energy loss can lie far higher. Over 8 eV ε₁ often grazes zero, so the plasmon can be many eV wide, and another zero could have counted. Its energy hasn't been tested against measurement."], "caution": "The crystal's structure or ground state is in some doubt; see the notes after the results.", "structure": {"origin_choice": 2, "cell": {"a": 4.232, "c": 11.217}, "sites": [["Ca", "2c", 0.25, 0.25, 0.2587], ["Mg", "2a", 0.75, 0.25, 0], ["Mg", "2c", 0.25, 0.25, 0.5711], ["Ag", "2c", 0.25, 0.25, 0.8283]], "relaxed_in": "r²SCAN", "starting_structure": "a calculated one from the Alexandria database"}, "values": {"unscreened_plasma_energy_of_free_electrons_eV": 5.7, "polarisation_of_plasmon_and_onset": "none, as they are those of the mean ε", "lowest_plasmon_eV": 9.38, "interband_onset_eV": null, "reflectance_percent": {"450 nm": 81, "550 nm": 84, "633 nm": 81, "650 nm": 81}, "permittivity_at_633_nm": {"ε1": -17, "ε2": 9.5}, "interband_ε2": {"0.5 eV": 92, "0.75 eV": 44, "1 eV": 26, "1.25 eV": 23, "1.5 eV": 14, "2 eV": 8.6, "3 eV": 2.4, "5 eV": 2.3}, "plasmonic_quality_−ε1/ε2_at_633_nm": 1.8, "colour_CIELAB": {"L*": 93, "a*": -2, "b*": 1, "C*": 2}, "sunlight_absorbed_by_an_opaque_piece_percent": 17, "daylight_through_a_10_nm_film_percent": 39, "width_of_hyperbolic_range_eV": 0.0, "absorption_of_a_small_sphere_in_water_um2_per_um3": {"400 to 700 nm": 22, "700 to 1350 nm": 2.7}, "mean_interband_ε2_from_800_to_2500_nm": 34}, "ground_state": {"method": "r²SCAN", "program": "dft", "energy_above_hull_meV_per_atom": 54, "magnetic_order": "none"}, "notes_on_the_results": {"notes": ["With the transitions between bands, the lowest plasmon lies at 9.38 eV, where the mean ε₁ rises through zero and ε₂, with the free electrons' part, is 0.62.", "Up to 8 eV, the mean ε₂ of the transitions between bands has a local peak of 2.6 at 5.6 eV. It is already over 1 at 0.3 eV, the lowest energy that is looked at, so no onset is given. A clear window, in which it stays under 1 just above the plasmon, is looked for only where the plasmon lies under 5 eV.", "At 633 nm, depending on the polarisation, it reflects 82% across c and 79% along c, a contrast of 2 points by the unrounded values.", "Between 0.5 and 5 eV, a small sphere of it in water absorbs with its most prominent peak at 3.72 eV, where its cross-section for each volume is 203 μm² per μm³ and ε is −3.5 + 1.9i for the polarisation that absorbs most. The sphere's plasmon needs ε₁ near −3.5 and a small ε₂.", "The remaining notes are on the crystal's structure and ground state.", "The crystal lies 54 meV per atom above another structure of this formula, one from OQMD in space group Cmcm."]}, "run_times": {"this_property": ["r²SCAN single point with independent-particle optics (8 atoms, 300 k-points, 75-point k-mesh for the optics, 120 bands, k·p interpolation between the k-points): 46 s on 4 vCPUs (AMD EPYC)."]}}